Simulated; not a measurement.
{"formula": "SnAs4Te7", "space_group": "P-3m1", "property": "relaxed structure and formation energy", "method": {"name": "r²SCAN+rVV10", "program": "dft", "known_error": "On layered crystals in our tests, it missed measured formation enthalpies by 0.08 eV per atom and volumes by 1.9% on average. Its competing phases and elements may have used any of our builds. Put on one zero, their energies agreed within 0.13 meV per atom in nine of ten, but about one magnetic run in fifty ended in another state."}, "notes": ["A learned potential took the relaxation's first steps, and DFT finished it. No distortion of lower symmetry was looked for, except any that an order of spins or orbitals brings, so the crystal may be unstable against one.", "The hull is built from a list of measured and predicted phases of these elements, in the same method. Most of those were relaxed by a learned potential and then loosely by DFT, which in a few left the potential's cell as it was.", "A label such as As1 counts that element's sites, in the structure's order.", "The formation energy is relative to grey Sn, grey As and trigonal Te.", "Our list of phases has no other structure of this formula, so none was compared.", "With spin–orbit coupling a gap in r²SCAN+rVV10 is usually too narrow, so it needn't be nearer the real one than the gap without."], "caution": "Some of these results are doubtful; see the notes after them.", "values": {"formation_energy_eV_per_atom": -0.028, "energy_above_hull_meV_per_atom": 27, "cohesive_energy_eV_per_atom": 2.8, "band_gap_eV": 0.26, "gap_is_direct": false, "least_direct_gap_eV": 0.3, "density_g_per_cm3": 6.34, "volume_Å3_per_atom": 28.62, "magnetic_order": "none", "formation_energy_with_spin_orbit_eV_per_atom": -0.023, "band_gap_with_spin_orbit_eV": 0.0, "states_at_fermi_level_with_spin_orbit_per_eV_per_atom": 0.017, "dimensions_of_bonding": 2, "is_polar": false, "nearest_neighbours_Å": {"As–Te": 2.83, "Sn–Te": 3.09}, "neighbours": {"Sn": "6 Te at 3.09 Å [SnTe₆ octahedron, angles 83 to 97°]", "As1 and As2": "6 Te at 2.83 to 3.01 Å", "Te1": "6 As at 2.99 Å", "Te2 and Te3": "3 As at 2.83 to 2.85 Å", "Te4": "3 As at 3.01 Å and 3 Sn at 3.09 Å"}, "lowest_mixture_of_other_formulas": [{"formula": "As2Te3", "space_group": "C2/m", "share_of_atoms": 0.787, "formation_energy_eV_per_atom": -0.007, "structure_is_from": "the Materials Project"}, {"formula": "Sn3Te4", "space_group": "R-3m", "share_of_atoms": 0.194, "formation_energy_eV_per_atom": -0.252, "structure_is_from": "Alexandria"}, {"formula": "As", "share_of_atoms": 0.018}], "energy_above_that_mixture_meV_per_atom": 27}, "structure": {"cell": {"a": 4.117, "c": 23.395}, "sites": [["Sn", "1a", 0, 0, 0], ["As", "2d", "1/3", "2/3", 0.1635], ["As", "2d", "1/3", "2/3", 0.4225], ["Te", "1b", 0, 0, 0.5], ["Te", "2c", 0, 0, 0.229], ["Te", "2d", "1/3", "2/3", 0.6445], ["Te", "2d", "1/3", "2/3", 0.9154]], "relaxed_in": "r²SCAN+rVV10", "before_relaxation": {"source": "a calculated one from the Open Quantum Materials Database", "space_group": "P-3m1", "cell": {"a": 4.159, "c": 23.826}, "sites": [["Sn", "1a", 0, 0, 0], ["As", "2d", "1/3", "2/3", 0.1626], ["As", "2d", "1/3", "2/3", 0.4234], ["Te", "1b", 0, 0, 0.5], ["Te", "2c", 0, 0, 0.2271], ["Te", "2d", "1/3", "2/3", 0.6426], ["Te", "2d", "1/3", "2/3", 0.9151]]}}, "notes_on_the_results": {"notes": ["The values with spin–orbit coupling rest on a further run, with no atom moved. All the others leave it out. The states at the Fermi level that it has with the coupling are averaged over about 0.1 eV, and the mesh of k-points doesn't resolve so few.", "With a gap as narrow as this crystal's, r²SCAN+rVV10 can put the wrong valley lowest, as it does in Ge.", "Through its 6 As, Te1 shares edges with 12 Te, and corners with 6 Te (Te–As–Te 176°). Through their 3 As, Te2 to Te4 each share edges with 3 Te, and corners with 9 Te (Te–As–Te 86 to 176°). That count leaves out Sn.", "The strongest bonds, judged by their lengths, form layers, and the shortest contact between those is Te–Te at 3.80 Å.", "No moments survive from a start with parallel spins.", "The band gap is indirect, from a point near k = (0, 0.12, 0.37) to a point near k = (0.08, 0, 0.26). At their nearest, the two edges' k-points lie 0.12 Å⁻¹ apart. The least direct gap lies at a point near k = (0, 0.12, 0.38). Here k is in the reciprocal axes of the conventional cell.", "With spin–orbit coupling any gap is at most 0.04 eV.", "In r²SCAN+rVV10, a gap as narrow as this crystal's is often half the real one, or less."]}, "run_times": {"relaxation_and_ground_state": ["The learned potential PET-MAD, first guess at the structure, which DFT may not use (12 atoms): 15 s on 4 vCPUs (AMD EPYC).", "r²SCAN+rVV10 single point, 2 runs (12 atoms, 36 k-points): 9 s and 16 s (spin-polarised) on 4 vCPUs (AMD EPYC).", "r²SCAN+rVV10 relaxation, 2 runs (12 atoms): 12 s (98 k-points, 7 steps) and 14 s (144 k-points, 4 steps) on 16 vCPUs (AMD EPYC).", "r²SCAN+rVV10 single point with band energies, 5 runs (12 atoms, 144 k-points): from 8 s (bands at 38 k-points) to 13 s (bands at 77 k-points) on 16 vCPUs (AMD EPYC), summing to 53 s.", "r²SCAN+rVV10+SOC single point with band energies (12 atoms, 36 k-points, bands at 9 k-points): 13 s on 16 vCPUs (AMD EPYC).", "r²SCAN+rVV10+SOC single point with density of states (12 atoms, 98 k-points, 784-point k-mesh for the density of states): 4.5 min on 16 vCPUs (AMD EPYC).", "Together these used 1.7 vCPU-hours."]}}